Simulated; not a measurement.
{"formula": "NaF", "space_group": "Fm-3m", "property": "the optical frequencies, with the atoms that move in each", "method": {"name": "lattice dynamics at Γ, starting from the crystal as relaxed in revTPSS", "program": "VASP 6.6.1", "run_in": "revTPSS", "as_run": ["VASP calculated the vibrations at Γ from displacements in revTPSS, for the relaxed crystal."], "in_general": "The harmonic frequencies at the zone centre of the primitive cell are calculated in the ground state's own method and magnetic order, for a metal or an insulator. They leave out the longitudinal shift, anharmonicity and the rest of the zone, so they can't show that a crystal is stable. Against 15 or more crystals' measurements, r²SCAN's and HSE06's highest frequency was typically 2 or 3% off, more if soft. Our DFT code gives the force constants, or VASP the forces on displaced atoms, from which our own scripts take them. The scripts impose the crystal's symmetry and the acoustic sum rule, and find the modes."}, "notes": ["VASP calculated the vibrations at Γ from displacements in revTPSS, for the relaxed crystal."], "structure": {"cell": {"a": 4.667}, "sites": [["Na", "4a", 0, 0, 0], ["F", "4b", 0.5, 0.5, 0.5]], "relaxed_in": "revTPSS", "starting_structure": "a measured one from the Crystallography Open Database"}, "values": {"lowest_optical_vibration_at_Γ_in_cm⁻¹": 232, "highest_vibration_at_Γ_without_the_longitudinal_shift_in_cm⁻¹": 232}, "notes_on_the_results": {"notes": ["Optical vibrations at Γ in cm⁻¹: 232 (×3). Its kinetic energy is 55% F and 45% Na. In a polar crystal these are the transverse frequencies.", "Each element's frequency in cm⁻¹, if one of its atoms moved in every primitive cell, all in step, with the other atoms held, as a root mean square over sites and directions: Na 156 and F 172. That leaves out the forces between an atom and its own copies, the nearest 3.3 Å away, so an atom that moved alone could be far faster. The root mean square of all the frequencies at Γ, with the three acoustic ones as zero, is 164 cm⁻¹."]}, "run_times": {"this_calculation": ["VASP, revTPSS forces in one displaced cell for Γ phonons, 2 runs (2 atoms, 7×7×7 k-mesh): 13 to 14 s each on 16 vCPUs (Intel Xeon)."]}}